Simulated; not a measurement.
{"formula": "NaTeO2Cl", "space_group": "P2_1/m", "property": "effective masses", "method": {"name": "r²SCAN without spin–orbit coupling or phonons, as the bare bands' conductivity masses, averaged over each edge's carriers at 300 K", "program": "The DFT code and BoltzTraP2 26.3.1", "known_error": "In our tests against HSE06 with spin–orbit coupling, r²SCAN's mean masses were 8% off for the electrons of 12 semiconductors and 13% off for the holes of nine, which were mostly too light."}, "notes": ["A carrier's mass is the harmonic mean over directions.", "The distance to the next band is the least at one k-point, among the states within 0.1 eV of the edge.", "Spin–orbit coupling on its heavy atoms can change the masses markedly.", "Coordinates of k are in the reciprocal axes of the conventional cell.", "The remaining notes are on the crystal's structure and ground state.", "The gap in r²SCAN is typically 20 to 30% too narrow, by our tests."], "structure": {"cell": {"a": 6.115, "b": 4.024, "c": 7.603, "beta": 101.53}, "sites": [["Na", "2e", 0.2014, 0.25, 0.4475], ["Te", "2e", 0.1607, 0.25, 0.8948], ["Cl", "2e", 0.5678, 0.25, 0.2885], ["O", "2e", 0.9315, 0.25, 0.055], ["O", "2e", 0.9756, 0.25, 0.676]], "relaxed_in": "r²SCAN", "starting_structure": "a calculated one, made by putting other elements into a structure from the Materials Project or the Crystallography Open Database and relaxing it with the learned potential PET-OMat"}, "values": {"electron_mass_mₑ": 0.69, "electron_masses_by_direction_mₑ": {"along b": 0.31, "at 3° from [10−1]": 1.2, "at 15° from [101]": 3.6}, "electron_density_of_states_mass_mₑ": 1.6, "effective_density_of_conduction_states_at_300_K_per_cm3": 5.3e+19, "conduction_bottom_at": "near k = (0.48, 0.33, −0.53)", "distance_to_the_next_conduction_band_eV": 1.17, "hole_mass_mₑ": 2.4, "hole_masses_by_direction_mₑ": {"at 23° from the normal to the bc plane": 1.6, "along b": 3.1, "at 11° from [10−1]": 3.5}, "hole_density_of_states_mass_mₑ": 4.0, "effective_density_of_valence_states_at_300_K_per_cm3": 2e+20, "valence_top_at": "near k = (0.35, 0, 0.25)", "distance_to_the_next_valence_band_eV": 0.4}, "ground_state": {"method": "r²SCAN", "program": "dft", "energy_above_hull_meV_per_atom": 23, "magnetic_order": "none"}, "run_times": {"this_property": ["r²SCAN single point with band energies, 2 runs (10 atoms, 48 k-points): 6 s (bands at 2 k-points) and 15 s (bands at 84 k-points) on 4 vCPUs (Intel Xeon).", "r²SCAN single point with band energies, 4 runs (10 atoms, 48 k-points): from 5 s (bands at 251 k-points) to 13 s (bands at 320 k-points) on 16 vCPUs (Intel Xeon), summing to 40 s.", "BoltzTraP2, band interpolation and Boltzmann transport (10 atoms, 3 bands, 587 irreducible k-points): 6 s on 4 vCPUs (AMD EPYC).", "Together these used 12 vCPU-minutes."]}}